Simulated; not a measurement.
{"formula": "NiRuZnGe", "space_group": "Pmmm", "property": "relaxed structure and formation energy", "method": {"name": "r²SCAN", "program": "dft", "known_error": "On alloys and other crystals with few anions or none in our tests, it missed measured formation enthalpies by 0.05 eV per atom and volumes by 1.5% on average. Its competing phases and elements may have used any of our builds. Put on one zero, their energies agreed within 0.13 meV per atom in nine of ten, but about one magnetic run in fifty ended in another state."}, "notes": ["A learned potential took the relaxation's first steps, and DFT finished it. No distortion of lower symmetry was looked for, except any that an order of spins or orbitals brings, so the crystal may be unstable against one.", "The hull is built from a list of measured and predicted phases of these elements, in the same method. Most of those were relaxed by a learned potential and then loosely by DFT, which in a few left the potential's cell as it was.", "In our tests the cohesive energies of 22 transition metals missed by 0.4 eV per atom on average, and a compound carries its elements' errors in proportion.", "The states at the Fermi level are averaged over about 0.1 eV.", "Our list of phases has no other structure of this formula, so none was compared."], "values": {"formation_energy_eV_per_atom": -0.191, "energy_above_hull_meV_per_atom": 72, "cohesive_energy_eV_per_atom": 4.27, "band_gap_eV": 0.0, "states_at_fermi_level_per_eV_per_atom": 0.39, "unenhanced_sommerfeld_coefficient_mJ_per_K2_per_mol_of_atoms": 0.92, "density_g_per_cm3": 9.73, "volume_Å3_per_atom": 12.7, "magnetic_order": "none", "dimensions_of_bonding": 3, "is_polar": false, "nearest_neighbours_Å": {"Ni–Zn": 2.53, "Ru–Ge": 2.53}, "neighbours": {"Ni": "4 Zn at 2.53 Å, 4 Ge at 2.57 Å and 4 Ru at 2.89 Å", "Ru": "4 Ge at 2.53 Å, 4 Zn at 2.57 Å, 4 Ni at 2.89 Å and 2 Ru at 3.05 Å", "Zn": "4 Ni at 2.53 Å, 4 Ru at 2.57 Å and 4 Ge at 2.89 Å", "Ge": "4 Ru at 2.53 Å, 4 Ni at 2.57 Å and 4 Zn at 2.89 Å"}, "shortest_distances_of_other_pairs_Å": {"Ni–Ni": 3.05, "Zn–Zn": 3.05, "Ge–Ge": 3.05}, "lowest_mixture_of_other_formulas": [{"formula": "NiZn", "space_group": "P4/mmm", "share_of_atoms": 0.5, "formation_energy_eV_per_atom": -0.254, "structure_is_from": "the Materials Project"}, {"formula": "Ru2Ge3", "space_group": "Pbcn", "share_of_atoms": 0.417, "formation_energy_eV_per_atom": -0.326, "structure_is_from": "the Materials Project"}, {"formula": "Ru", "share_of_atoms": 0.083}], "energy_above_that_mixture_meV_per_atom": 72}, "structure": {"cell": {"a": 3.046, "b": 4.038, "c": 4.131}, "sites": [["Ni", "1a", 0, 0, 0], ["Ru", "1g", 0, 0.5, 0.5], ["Zn", "1f", 0.5, 0.5, 0], ["Ge", "1d", 0.5, 0, 0.5]], "relaxed_in": "r²SCAN", "before_relaxation": {"source": "a calculated one from the Alexandria database", "space_group": "Pmmm", "cell": {"a": 3.069, "b": 4.091, "c": 4.202}, "sites": [["Ni", "1a", 0, 0, 0], ["Ru", "1g", 0, 0.5, 0.5], ["Zn", "1f", 0.5, 0.5, 0], ["Ge", "1d", 0.5, 0, 0.5]]}}, "notes_on_the_results": {"notes": ["The formation energy is relative to ferromagnetic fcc Ni, hcp Ru, hcp Zn and diamond Ge.", "No lower state came from starting with parallel or opposed spins."]}, "run_times": {"relaxation_and_ground_state": ["The learned potential PET-OMat, first guess at the structure, which DFT may not use (4 atoms): 11 s on 4 vCPUs (AMD EPYC).", "r²SCAN single point, 9 runs: from 9 s (4 atoms, 160 k-points, spin-polarised) to 31 s (8 atoms, 288 k-points, spin-polarised, light settings) on 4 vCPUs, summing to 2.9 min.", "r²SCAN relaxation (4 atoms, 756 k-points, 6 steps): 17 s on 4 vCPUs (Intel Xeon).", "r²SCAN relaxation (4 atoms, 4,224 k-points, 7 steps): 30 s on 16 vCPUs (Intel Xeon).", "r²SCAN single point with band energies (4 atoms, 882 k-points, bands at 654 k-points): 23 s on 4 vCPUs (Intel Xeon).", "Together these used 23 vCPU-minutes."]}}